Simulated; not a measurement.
{"formula": "K3Tl2GaBr6", "space_group": "C2/m", "property": "effective masses", "method": {"name": "r²SCAN+rVV10 without spin–orbit coupling or phonons, as the bare bands' conductivity masses, averaged over each edge's carriers at 300 K", "program": "The DFT code and BoltzTraP2 26.3.1", "known_error": "We have no test on bands as narrow as its holes', whose masses depend strongly on the functional, and whose real carriers often hop as small polarons, while in our tests the electrons' masses of 12 semiconductors were 8% off HSE06's."}, "notes": ["A carrier's mass is the harmonic mean over directions.", "The distance to the next band is the least at one k-point, among the states within 0.1 eV of the edge.", "Spin–orbit coupling on its heavy atoms can change the masses markedly.", "Coordinates of k are in the reciprocal axes of the conventional cell.", "The remaining notes are on the crystal's structure and ground state.", "Without spin–orbit coupling, the gap in r²SCAN+rVV10 of a halide of Tl or Pb is typically about 10% too narrow.", "With spin–orbit coupling a gap in r²SCAN+rVV10 is usually too narrow, so it needn't be nearer the real one than the gap without."], "structure": {"cell": {"a": 20.128, "b": 4.595, "c": 9.255, "beta": 103.73}, "sites": [["K", "2a", 0, 0, 0], ["K", "4i", 0.3321, 0, 0.6644], ["Tl", "4i", 0.3346, 0, 0.1674], ["Ga", "2c", 0, 0, 0.5], ["Br", "4i", 0.1633, 0, 0.5774], ["Br", "4i", 0.1646, 0, 0.0893], ["Br", "4i", 0.498, 0, 0.7406]], "relaxed_in": "r²SCAN+rVV10", "starting_structure": "a calculated one from the Alexandria database"}, "values": {"electron_mass_mₑ": 0.47, "electron_masses_by_direction_mₑ": {"along b": 0.38, "at 23° from [101]": 0.4, "at 19° from [10−1]": 0.8}, "electron_density_of_states_mass_mₑ": 0.48, "effective_density_of_conduction_states_at_300_K_per_cm3": 8.3e+18, "conduction_bottom_at": "zone-boundary point k = (1, 0, −0.5)", "distance_to_the_next_conduction_band_eV": 0.39, "hole_mass_mₑ": 6.1, "hole_masses_by_direction_mₑ": {"along b": 5.0, "at 2° from [10−1]": 5.0, "at 24° from the normal to the ab plane": 11}, "hole_density_of_states_mass_mₑ": 9.3, "effective_density_of_valence_states_at_300_K_per_cm3": 7.1e+20, "valence_top_at": "zone-boundary point k = (1, 0, −0.5)", "distance_to_the_next_valence_band_eV": 0.11}, "ground_state": {"method": "r²SCAN+rVV10", "program": "dft", "energy_above_hull_meV_per_atom": 63, "magnetic_order": "none"}, "run_times": {"this_property": ["r²SCAN+rVV10 single point with band energies, 5 runs (12 atoms, 24 k-points): from 11 s (bands at 40 k-points) to 37 s (bands at 320 k-points) on 16 vCPUs (Intel Xeon), summing to 1.9 min.", "r²SCAN+rVV10 single point with band energies (12 atoms, 24 k-points, bands at 5 k-points): 15 s on 4 vCPUs (Intel Xeon).", "BoltzTraP2, band interpolation and Boltzmann transport (12 atoms, 5 bands, 431 irreducible k-points): 14 s on 4 vCPUs (Intel Xeon).", "Together these used 32 vCPU-minutes."]}}